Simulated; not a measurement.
{"formula": "Cs2CdZnCl6", "space_group": "Fm-3m", "property": "Bader charges", "method": {"name": "r²SCAN+rVV10, with Bader's analysis of the density", "program": "our DFT code", "known_error": "In our tests on over 100 crystals, our DFT code's and VASP's mean charges of an element differed by 0.01 e in the median, and by about 0.3 e at most, in perchlorates, where our DFT code's match a calculation with all the electrons."}, "notes": ["A Bader charge is not an oxidation state: in a salt it's usually smaller, and in an alloy it also counts how the atoms share the space.", "Our own script averages the atoms' charges, and gives any maximum of the density on a bond between two like atoms of a non-metal or metalloid to those atoms.", "The remaining notes are on the crystal's structure and ground state.", "The gap of a halide in r²SCAN+rVV10 is typically 25 to 35% too narrow, by our tests."], "values": {"mean_charges_e": {"Cs": 0.87, "Cd": 1.24, "Zn": 1.25, "Cl": -0.71}, "mean_basin_volumes_Å3": {"Cs": 34.5, "Cd": 15.5, "Zn": 10.4, "Cl": 28.2}}, "structure": {"cell": {"a": 10.182}, "sites": [["Cs", "8c", 0.25, 0.25, 0.25], ["Cd", "4a", 0, 0, 0], ["Zn", "4b", 0.5, 0.5, 0.5], ["Cl", "24e", 0.2577, 0, 0]], "relaxed_in": "r²SCAN+rVV10", "starting_structure": "a calculated one from the Alexandria database"}, "ground_state": {"method": "r²SCAN+rVV10", "program": "our DFT code", "energy_above_hull_meV_per_atom": 21, "magnetic_order": "none"}, "run_times": {"this_property": ["Our DFT code, r²SCAN+rVV10 single point with Bader charges (10 atoms, 6×6×6 k-mesh): 19 s on 4 vCPUs (Intel Xeon)."]}}